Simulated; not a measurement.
{"formula": "BaMg2PtGa", "space_group": "P4/mmm", "property": "optical response and colour of a metal", "method": {"name": "r²SCAN", "program": "dft", "known_error": "In our tests on 21 metals, its reflectance near 633 nm missed the measured one by 4 percentage points in the median, but by 19 to 28 in copper, TiN and AuAl₂, and in an earlier test by 38 in VN."}, "notes": ["The spectrum is that of independent particles, without local fields or spin–orbit coupling. The free electrons' damping isn't calculated, but taken as 0.1 eV. The transitions between bands are smeared by 0.1 eV, and their lifetimes, which would smooth peaks and dips, are left out.", "A reflectance is a flat surface's at normal incidence, and the colour is that of its mirror reflection in daylight. They and ε are means over polarisations. The film is free-standing and has that mean ε, and the sunlight is AM1.5G. The sphere is far smaller than the wavelength, and a value for a range is a mean over photon energy.", "These are the figures of the magnetic order that is given, and can change much with that order. The plasma energy and colour can be far off if the moments are false.", "The lowest plasmon is taken as the first energy at which ε₁ rises through zero with an ε₂ under 2, or under 5 if that zero is sharp. The strongest peak of energy loss can lie far higher. Over 8 eV ε₁ often grazes zero, so the plasmon can be many eV wide, and another zero could have counted. Its energy hasn't been tested against measurement.", "The remaining notes are on the crystal's structure and ground state.", "r²SCAN can give a metal moments that are too large, or that the real one lacks, and can choose the wrong order."], "structure": {"cell": {"a": 5.115, "c": 4.88}, "sites": [["Ba", "1a", 0, 0, 0], ["Mg", "2e", 0, 0.5, 0.5], ["Pt", "1d", 0.5, 0.5, 0.5], ["Ga", "1c", 0.5, 0.5, 0]], "relaxed_in": "r²SCAN", "starting_structure": "a calculated one from the Alexandria database"}, "values": {"unscreened_plasma_energy_of_free_electrons_eV": 2.54, "polarisation_of_plasmon_and_onset": "none, as they are those of the mean ε", "lowest_plasmon_eV": 10.49, "interband_onset_eV": null, "reflectance_percent": {"450 nm": 51, "550 nm": 48, "633 nm": 46, "650 nm": 45}, "permittivity_at_633_nm": {"ε1": 9.7, "ε2": 17}, "interband_ε2": {"0.5 eV": 15, "0.75 eV": 11, "1 eV": 13, "1.25 eV": 16, "1.5 eV": 15, "2 eV": 17, "3 eV": 16, "5 eV": 4.0}, "colour_CIELAB": {"L*": 75, "a*": -1, "b*": -3, "C*": 3}, "sunlight_absorbed_by_an_opaque_piece_percent": 54, "daylight_through_a_10_nm_film_percent": 24, "width_of_hyperbolic_range_eV": 0.0, "absorption_of_a_small_sphere_in_water_um2_per_um3": {"400 to 700 nm": 14, "700 to 1350 nm": 5.2}, "mean_interband_ε2_from_800_to_2500_nm": 14}, "ground_state": {"method": "r²SCAN", "program": "dft", "energy_above_hull_meV_per_atom": 83, "magnetic_order": "ferromagnetic"}, "notes_on_the_results": {"notes": ["The free electrons' plasma energy is 2.54 eV (2.5 across c and 2.6 along c). The mean ε₁ first rises through zero at 0.63 eV, but with an ε₂ of 15 that is too damped to count as a plasmon. The lowest zero that is sharp, or has little loss, is the plasmon at 10.49 eV.", "Up to 8 eV, the mean ε₂ of the transitions between bands has a local peak of 19 at 2.3 eV. It is already over 1 at 0.3 eV, the lowest energy that is looked at, so no onset is given. A clear window, in which it stays under 1 just above the plasmon, is looked for only where the plasmon lies under 5 eV.", "At 633 nm, depending on the polarisation, it reflects 45% across c and 48% along c, a contrast of 3 points.", "The absorption of a small sphere of it in water has no strong, clear peak between 0.5 and 5 eV, but rises to 118 μm² per μm³ by 5 eV. The sphere's plasmon needs ε₁ near −3.5 and a small ε₂.", "From 2.70 eV to 2.88 eV, ε₁ is negative for one polarisation and positive for another, and that is the widest of several such stretches. But to count as hyperbolic it has to be larger in size than ε₂ in both, and no such range is 0.05 eV wide. Within that stretch it comes nearest at 2.74 eV, where ε is 0.75 + 13i across c and −1.7 + 26i along c."]}, "run_times": {"this_property": ["r²SCAN single point with independent-particle optics (5 atoms, 686 k-points, 78 bands, k·p interpolation between the k-points, spin-polarised): 98 s on 4 vCPUs (Intel Xeon)."]}}